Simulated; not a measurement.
{"formula": "GeO2", "space_group": "Pbcn", "property": "relaxed structure and formation energy", "method": {"name": "r²SCAN", "program": "dft", "known_error": "On oxides and halides in our tests, it missed measured formation enthalpies by 0.07 eV per atom and volumes by 1% on average. Its competing phases and elements may have used any of our builds. Put on one zero, their energies agreed within 0.13 meV per atom in nine of ten, but about one magnetic run in fifty ended in another state."}, "notes": ["A learned potential took the relaxation's first steps, and DFT finished it. No distortion of lower symmetry was looked for, except any that an order of spins or orbitals brings, so the crystal may be unstable against one.", "The hull is built from a list of measured and predicted phases of these elements, in the same method. Most of those were relaxed by a learned potential and then loosely by DFT, which in a few left the potential's cell as it was.", "A label such as Ge1 counts that element's sites, in the structure's order.", "A crystal with this formula and space group has been made, but this one began from another, predicted structure, and needn't have the same arrangement of atoms.", "The formation energy is relative to diamond Ge and O₂ molecules.", "A real form can lie above another if it is made at high pressure or temperature. DFT can also misrank two forms, as r²SCAN puts rutile above anatase, and hcp Co above bcc.", "The gap in r²SCAN is typically 20 to 30% too narrow, by our tests."], "values": {"formation_energy_eV_per_atom": -1.799, "energy_above_hull_meV_per_atom": 19, "cohesive_energy_eV_per_atom": 4.99, "band_gap_eV": 2.79, "gap_is_direct": true, "least_direct_gap_eV": 2.79, "density_g_per_cm3": 6.27, "volume_Å3_per_atom": 9.24, "magnetic_order": "none", "dimensions_of_bonding": 3, "is_polar": false, "nearest_neighbours_Å": {"Ge–O": 1.86}, "neighbours": {"Ge1": "6 O (2 at 1.86, 2 at 1.87 and 2 at 1.93 Å) [GeO₆ octahedron, angles 80 to 99°]", "Ge2": "6 O at 1.87 to 1.92 Å [GeO₆ octahedron, angles 80 to 100°]", "O1": "3 Ge (1 at 1.87, 1 at 1.88 and 1 at 1.91 Å)", "O2": "3 Ge (1 at 1.87, 1 at 1.88 and 1 at 1.92 Å)", "O3": "3 Ge (1 at 1.86, 1 at 1.89 and 1 at 1.93 Å)"}, "shortest_distances_of_other_pairs_Å": {"Ge–Ge": 2.87}, "lowest_mixture_of_other_formulas": [{"formula": "Ge7O16", "space_group": "P-43m", "share_of_atoms": 0.697, "formation_energy_eV_per_atom": -1.255, "structure_is_from": "the Materials Project"}, {"formula": "Ge2O3", "space_group": "R-3", "share_of_atoms": 0.303, "formation_energy_eV_per_atom": -1.557, "structure_is_from": "OQMD"}], "energy_above_that_mixture_meV_per_atom": -453}, "measured": ["Measured on GeO2 (rutile, P42/mnm): band gap 4.68 eV.", "Measured on GeO2 (rutile, P42/mnm): band gap 4.68 eV (10 K, optical absorption).", "Measured on GeO2 (rutile, P42/mnm): cohesive energy 340.9 kcal/mol, or 4.928 eV per atom.", "Measured on GeO2 (phase not stated): cohesive energy 5.01 eV per atom (heats of formation).", "Measured on GeO2 (rutile, P42/mnm): cohesive energy 340.9 kcal/mol.", "Measured on GeO2 (phase not stated): density 4.228 g/cm³ (given as specific gravity).", "Measured on GeO2 (amorphous): density 3.64 g/cm³.", "Measured on GeO2 (α): density 6.239 g/cm³.", "Measured on GeO2 (P3121): formation enthalpy -554.6 kJ/mol (at 298 K, by fluorine reaction calorimetry).", "Measured on GeO2 (phase not stated): formation enthalpy -551 kJ/mol (298 K).", "Measured on GeO2 (phase not stated): formation enthalpy -580 kJ/mol, or -2 eV/atom (298 K).", "Measured on GeO2 (rutile, P42/mnm): optical gap 5.35 eV (direct-allowed transition).", "Measured on GeO2 (amorphous): optical gap 5.63 eV.", "Measured on GeO2 (amorphous): optical gap 5.6 eV (absorption edge, fused glass).", "Measured on GeO2 (P42/mnm): volume 9.26 Å³/atom (diffraction).", "Measured on GeO2 (P42/mnm): volume 9.22 Å³/atom (diffraction)."], "structure": {"cell": {"a": 4.341, "b": 5.31, "c": 14.433}, "sites": [["Ge", "4c", 0, 0.0516, 0.25], ["Ge", "8d", 0.0037, 0.3554, 0.084], ["O", "8d", 0.2088, 0.3724, 0.5293], ["O", "8d", 0.2123, 0.0854, 0.3621], ["O", "8d", 0.2298, 0.3243, 0.195]], "relaxed_in": "r²SCAN", "before_relaxation": {"source": "a guess, made by putting other elements into another crystal's structure, and relaxing or resizing it with learned potentials", "space_group": "Pbcn", "cell": {"a": 4.349, "b": 5.314, "c": 14.415}, "sites": [["Ge", "4c", 0, 0.0531, 0.25], ["Ge", "8d", 0.0037, 0.3559, 0.084], ["O", "8d", 0.2099, 0.3733, 0.5291], ["O", "8d", 0.2129, 0.0869, 0.362], ["O", "8d", 0.2301, 0.3253, 0.195]]}}, "notes_on_the_results": {"notes": ["Through its 6 O, each Ge shares edges with 2 Ge, and corners with 8 Ge (Ge–O–Ge 128 to 131°).", "The crystal lies 19 meV per atom above another structure of this formula, one from the Materials Project in space group P4_2/mnm. That structure has a formation energy of −1.818 eV per atom and 9.3 Å³ per atom, and is listed with 6 atoms in its primitive cell. On its own mesh of k-points, that structure's gap is 2.5 eV in r²SCAN.", "The relaxed crystal is itself among the listed phases, and the Materials Project or the COD lists a sample in its space group.", "No moments survive from a start with parallel spins.", "The band gap is direct, at Γ."]}, "run_times": {"relaxation_and_ground_state": ["The learned potential PET-MAD, first guess at the structure, which DFT may not use (36 atoms): 10 s on 4 vCPUs (AMD EPYC).", "r²SCAN single point (36 atoms, 32 k-points, spin-polarised): 22 s on 4 vCPUs (AMD EPYC).", "r²SCAN single point (36 atoms, 120 k-points): 12 s on 16 vCPUs (Intel Xeon).", "r²SCAN relaxation (36 atoms, 32 k-points, 5 steps): 13 s on 16 vCPUs (Intel Xeon).", "r²SCAN single point with band energies (36 atoms, 32 k-points, bands at 58 k-points): 16 s on 16 vCPUs (Intel Xeon).", "r²SCAN single point with band energies (36 atoms, 32 k-points, bands at 4 k-points): 9 s on 4 vCPUs (AMD EPYC).", "Together these used 14 vCPU-minutes."]}}